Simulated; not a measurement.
{"formula": "Zr4TiNi", "space_group": "P4/mcc", "property": "Bader charges", "method": {"name": "r²SCAN, with Bader's analysis of the density", "program": "our DFT code", "known_error": "In our tests on over 100 crystals, our DFT code's and VASP's mean charges of an element differed by 0.01 e in the median, and by about 0.3 e at most, in perchlorates, where our DFT code's match a calculation with all the electrons."}, "notes": ["A Bader charge is not an oxidation state: in a salt it's usually smaller, and in an alloy it also counts how the atoms share the space.", "Our own script averages the atoms' charges, and gives any maximum of the density on a bond between two like atoms of a non-metal or metalloid to those atoms.", "Electrons between the atoms, as in an electride, count as an atom's unless the density has a maximum there."], "caution": "The crystal's structure or ground state is in some doubt; see the notes after the results.", "values": {"mean_charges_e": {"Zr": 0.61, "Ti": -0.66, "Ni": -1.78}, "mean_basin_volumes_Å3": {"Zr": 20.2, "Ti": 21.1, "Ni": 19.5}}, "structure": {"cell": {"a": 6.573, "c": 5.608}, "sites": [["Zr", "8m", 0.1795, 0.3532, 0], ["Ti", "2a", 0, 0, 0.25], ["Ni", "2c", 0.5, 0.5, 0.25]], "relaxed_in": "r²SCAN", "starting_structure": "a calculated one from the Alexandria database"}, "ground_state": {"method": "r²SCAN", "program": "our DFT code", "energy_above_hull_meV_per_atom": 121, "magnetic_order": "ferromagnetic", "kind_of_order_is_decided_in_this_method": false}, "notes_on_the_results": {"notes": ["The remaining notes are on the crystal's structure and ground state.", "The magnetic order is undecided, since a rougher run with opposed spins, which are slight within the atomic spheres, ended near or below parallel spins and wasn't followed up. DFT often gives a metal weak moments that the real one lacks, so this one's may not be real."]}, "run_times": {"this_property": ["Our DFT code, r²SCAN single point with Bader charges (12 atoms, 360 k-points, spin-polarised): 32 s on 16 vCPUs (AMD EPYC)."]}}